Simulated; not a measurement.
{"formula": "TlPO4", "space_group": "Cmcm", "property": "band gap", "method": {"name": "HSE06, without phonons or spin–orbit coupling, but for the values that name the coupling", "program": "dft", "known_error": "In our tests on 150 semiconductors to which it gave 1 to 4 eV, HSE06 missed the measured gap by 0.3 eV on average, and was up to about 1 eV too narrow in ionic ones."}, "notes": ["The change that spin–orbit coupling makes to the gap is from HSE06 made self-consistent with it.", "Coordinates of k are in the reciprocal axes of the conventional cell."], "values": {"band_gap_eV": 2.54, "gap_type": "indirect", "valence_top_at": "zone-boundary point k = (0, 1, 0)", "conduction_bottom_at": "Γ", "least_direct_gap_eV": 2.92, "least_direct_gap_at": "Γ", "band_gap_with_spin_orbit_eV": 2.54, "least_direct_gap_with_spin_orbit_eV": 2.94}, "structure": {"cell": {"a": 5.441, "b": 8.097, "c": 7.151}, "sites": [["Tl", "4a", 0, 0, 0], ["P", "4c", 0, 0.3546, 0.25], ["O", "8f", 0, 0.2577, 0.0673], ["O", "8g", 0.2335, 0.467, 0.25]], "relaxed_in": "r²SCAN", "starting_structure": "a measured one from the Crystallography Open Database"}, "ground_state": {"method": "r²SCAN", "program": "dft", "energy_above_hull_meV_per_atom": 0, "band_gap_eV": 1.43, "band_gap_with_spin_orbit_eV": 1.45, "magnetic_order": "none"}, "run_times": {"this_property": ["HSE06 single point with band energies (12 atoms, 108 k-points, bands at 4 k-points): 10 s on 16 vCPUs (AMD EPYC 9R45).", "HSE06 single point (12 atoms, 24 k-points): 3 s on 16 vCPUs (AMD EPYC 9R05).", "HSE06+SOC single point (12 atoms, 24 k-points): 25 s on 16 vCPUs (AMD EPYC).", "Together these used 10 vCPU-minutes."]}}